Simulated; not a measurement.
{"formula": "Al2SiO4(OH)2", "space_group": "Pnma", "property": "relaxed structure and ground state", "method": {"name": "r²SCAN0", "program": "dft", "in_general": "The crystal is relaxed with density functional theory in a plane-wave PAW code, using r²SCAN0, a hybrid of r²SCAN with a quarter of exact exchange, with spin. DFT starts from a learned potential's guess (PET-MAD or PET-OMat) where that lies near the starting structure, and from the starting structure too where the guess goes far. A few collinear magnetic orders are tried wherever a moment survives, and the relaxation keeps the starting symmetry unless such an order lowers it. All this is at 0 K, for perfectly ordered crystals, without zero-point energy, spin–orbit coupling, a Hubbard U or long-range dispersion forces. Here r²SCAN relaxes each crystal first and searches its magnetic orders. r²SCAN0 then relaxes it again on a coarser k-mesh, and its energy is corrected to the usual mesh by the change that r²SCAN shows between the two. In HSE06, where we tested it, that leaves an error of about 2 meV per atom in an insulator, and up to 20 in a metal. Where both functionals give a crystal no moments and a gap of over 0.15 eV, and r²SCAN shows that the coarser mesh displaces its structure, that is corrected in the same way.", "caveats": ["The real crystal has each H in one of two places at random. This is an ordered model of it."]}, "structure": {"cell": {"a": 8.902, "b": 8.471, "c": 4.643}, "sites": [["Al", "8d", 0.1297, 0.0808, 0.0955], ["H", "8d", 0.2216, 0.1348, 0.553], ["Si", "4c", 0.4388, 0.25, 0.8986], ["O", "4c", 0.0296, 0.25, 0.2957], ["O", "4c", 0.2542, 0.25, 0.9322], ["O", "8d", 0.008, 0.5952, 0.2125], ["O", "8d", 0.2485, 0.5623, 0.9071]], "relaxed_in": "r²SCAN0", "starting_structure": "a calculated one from the Open Quantum Materials Database", "before_relaxation": {"space_group": "Pnma", "cell": {"a": 8.948, "b": 8.479, "c": 4.662}, "sites": [["Al", "8d", 0.1298, 0.0802, 0.0974], ["H", "8d", 0.2211, 0.1383, 0.5615], ["Si", "4c", 0.4392, 0.25, 0.9004], ["O", "4c", 0.0276, 0.25, 0.2897], ["O", "4c", 0.2531, 0.25, 0.9283], ["O", "8d", 0.0061, 0.5933, 0.2162], ["O", "8d", 0.2482, 0.5652, 0.9115]]}}, "values": {"volume_Å3_per_atom": 7.96, "density_g_per_cm3": 3.42, "formation_energy_eV_per_atom": -2.675, "band_gap_eV": 9.0, "least_direct_gap_eV": 9.0, "magnetic_order": "none"}, "notes_on_the_results": {"notes": ["Relaxed Al₂SiO₄(OH)₂: space group Pnma, 44 atoms in the primitive cell, 7.96 Å³ per atom, 3.42 g/cm³", "Neighbours: Al has 6 O at 1.82 to 1.96 Å [AlO₆ octahedron, angles 84 to 100°]. H has 1 O at 0.95 Å, and faces 1 O at 2.03 Å (O–H···O 152°). Si has 4 O (1 at 1.63, 2 at 1.64 and 1 at 1.65 Å) [SiO₄ tetrahedron, angles 106 to 114°]. O1, O2 and O3 have 1 Si at 1.63 to 1.65 Å and 2 Al at 1.89 to 1.96 Å. O4 has 1 H at 0.95 Å and 2 Al at 1.82 and 1.83 Å (Al–O–Al 142°). The shortest Al–Al distance is 2.83 Å and Al–Si 3.19 Å.", "Formation energy: −2.675 eV per atom, from fcc Al (space group Fm-3m), H₂ molecules, Si (space group Fd-3m) and O₂ molecules.", "Magnetism: no moments.", "r²SCAN had relaxed the crystal to 8.11 Å³ per atom.", "Band gap (r²SCAN0): 9.00 eV, direct, at Γ. On this structure r²SCAN's gap is 6.55 eV, and direct."]}, "run_times": {"this_calculation": ["The learned potential PET-MAD, first guess at the structure, which DFT may not use (44 atoms): 22 s on 4 vCPUs (AMD EPYC).", "r²SCAN single point, 2 runs (44 atoms): 7 s (8 k-points) and 16 s (24 k-points, spin-polarised) on 4 vCPUs.", "r²SCAN single point, 2 runs (44 atoms, 108 k-points): 7 to 8 s each on 16 vCPUs (AMD EPYC).", "r²SCAN relaxation (44 atoms, 24 k-points, 6 steps): 9 s on 16 vCPUs (AMD EPYC).", "r²SCAN0 relaxation (44 atoms, 8 k-points, 7 steps): 55 s on 16 vCPUs (Intel Xeon).", "r²SCAN single point with band energies, 2 runs (44 atoms, 45 k-points): 10 s (bands at 10 k-points) and 14 s (bands at 52 k-points) on 16 vCPUs (AMD EPYC).", "r²SCAN0 single point with band energies (44 atoms, 16 k-points, bands at 1 k-point): 23 s on 16 vCPUs (AMD EPYC).", "Together these used 37 vCPU-minutes."]}}